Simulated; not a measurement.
{"formula": "Ba7Fe7F34", "space_group": "C2/m", "property": "magnetic ground state among collinear orders", "method": {"name": "r²SCAN+U (U = 2.5 eV on Fe)", "program": "dft", "known_error": "On oxides and halides with a U in our tests, it told rightly whether a magnet has a net moment or is an antiferromagnet in 158 of 184, missed measured ordered moments by 0.3 μB on average, and gave an order to 10 of 11 that really have none. Its competing phases and elements may have used any of our builds. Put on one zero, their energies agreed within 0.13 meV per atom in nine of ten, but about one magnetic run in fifty ended in another state."}, "notes": ["The moments are spins alone, and a site's is that within a sphere whose radius is about 0.4 of its atom's shortest bond.", "A label such as Fe1 counts that element's sites, in the structure's order.", "In our tests on five chlorides and bromides, the gap in r²SCAN with a U was up to 1.5 eV too narrow. We have tested no fluoride, whose gap may be several eV too narrow."], "caution": "Some of these results are doubtful; see the notes after them.", "values": {"magnetic_order": "ferrimagnetic", "kind_of_order_is_decided_in_this_method": false, "net_moment_μB_per_formula_unit": 6.0, "magnetisation_T": 0.096, "site_moments_μB": {"Fe1": -3.39, "Fe2": -4.06, "Fe3": 4.06, "F1": -0.1, "F2": -0.09, "F3": -0.04, "F4": 0.09, "F5": 0.06, "F7": 0.1, "F8": 0.08, "F9": 0.1, "F10": -0.09}, "list_of_orders": [{"order": "the ground state's order (spins opposed in all of the Fe2–Fe3 pairs at 3.70 Å, all of the Fe1–Fe3 pairs at 3.95 Å, none of the Fe3–Fe3 pairs at 5.13 Å and none at 5.32 Å)", "energy_meV_per_magnetic_atom": -27}, {"order": "spins opposed in all of the Fe2–Fe3 pairs at 3.70 Å, all of the Fe1–Fe3 pairs at 3.95 Å, all of the Fe3–Fe3 pairs at 5.13 Å and none at 5.32 Å", "energy_meV_per_magnetic_atom": -27}, {"order": "spins opposed in all of the Fe2–Fe3 pairs at 3.70 Å, all of the Fe1–Fe3 pairs at 3.95 Å, all of the Fe3–Fe3 pairs at 5.13 Å and half at 5.32 Å", "energy_meV_per_magnetic_atom": -27}, {"order": "parallel spins", "energy_meV_per_magnetic_atom": 0}]}, "structure": {"cell": {"a": 17.067, "b": 11.383, "c": 7.692, "beta": 101.89}, "sites": [["Ba", "2a", 0, 0, 0], ["Ba", "4i", 0.2641, 0, 0.1312], ["Ba", "8j", 0.1412, 0.2989, 0.2975], ["Fe", "2d", 0, 0.5, 0.5], ["Fe", "4i", 0.1745, 0, 0.5413], ["Fe", "8j", 0.1098, 0.243, 0.7993], ["F", "4i", 0.1133, 0, 0.3025], ["F", "4i", 0.2533, 0, 0.7624], ["F", "4i", 0.4359, 0, 0.6829], ["F", "8j", -0.0004, 0.2053, 0.2026], ["F", "8j", 0.085, 0.3621, 0.6117], ["F", "8j", 0.1087, 0.1233, 0.6111], ["F", "8j", 0.1198, 0.3688, 0.9677], ["F", "8j", 0.134, 0.1304, 0.9958], ["F", "8j", 0.2217, 0.2602, 0.8045], ["F", "8j", 0.2392, 0.1182, 0.4552]], "relaxed_in": "r²SCAN+U (U = 2.5 eV on Fe)", "starting_structure": "a calculated one from the Materials Project"}, "ground_state": {"method": "r²SCAN+U", "program": "dft", "energy_above_hull_meV_per_atom": 0}, "notes_on_the_results": {"notes": ["By their coarse meshes of k-points, the list's energies can be several meV off.", "The magnetic order is undecided, since the lowest states are too close to rank with confidence. One of them has opposed spins and no net moment, and the values are for another. Spins are opposed in all of the Fe2–Fe3 pairs at 3.70 Å and in all of the Fe1–Fe3 pairs at 3.95 Å. The pairs that F bridges at over 140° are Fe–F–Fe at 3.70 Å (141°) and 3.95 Å (144°), all opposed.", "This is the lowest state found from 37 collinear starts. The list's distances and energies, per Fe, are from rougher runs with fewer k-points, on the structure relaxed from parallel spins. With the two compared states relaxed and with the full k-points, this state lies 28 meV per Fe below parallel spins. The list leaves out further states, from −27 up.", "The electrons with a U may settle in several states, and this is the lowest that a search found in this cell."]}}